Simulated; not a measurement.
{"formula": "FeOCl", "space_group": "Pmmn", "property": "the elastic constants, and the bulk, shear and Young's moduli", "method": {"name": "small strains, starting from the crystal as relaxed in r²SCAN", "program": "VASP 6.6.1", "run_in": "r²SCAN", "as_run": ["VASP strained the relaxed crystal, in r²SCAN."], "by_quantity": ["bulk modulus: r²SCAN, Hill's mean"], "in_general": "The cell is strained slightly along each independent direction, its atoms are relaxed, and the elastic constants are read from the stresses, in the ground state's own method and magnetic order. The moduli are Hill's means for a dense polycrystal at 0 K. They say how a perfect crystal gives at first, and nothing of when it yields or breaks. Our DFT code, VASP or ABINIT gives the forces and stresses, and our own scripts fit the constants to them. Outside our DFT code they also relax the atoms, and they correct VASP's stress for its cutoff."}, "notes": ["VASP strained the relaxed crystal, in r²SCAN."], "caution": "Some of these results are doubtful; see the notes after them.", "values": {"bulk_modulus_in_GPa": 33, "shear_modulus_in_GPa": 20, "Young's_modulus_in_GPa": 49}, "structure": {"origin_choice": 2, "cell": {"a": 3.322, "b": 3.739, "c": 8.131}, "sites": [["Fe", "2a", 0.25, 0.25, 0.1122], ["O", "2b", 0.25, 0.75, 0.0464], ["Cl", "2b", 0.25, 0.75, 0.68]], "relaxed_in": "r²SCAN", "starting_structure": "a measured one from the Crystallography Open Database"}, "notes_on_the_results": {"notes": ["Elastic constants in GPa (atoms relaxed under strains of about 1%, x along a and y in the plane of a and b, averaged over magnetic domains): C₁₁ = 145, C₁₂ = 51.9, C₁₃ = 7.7, C₂₂ = 143, C₂₃ = 6.9, C₃₃ = 18.5, C₄₄ = 4.7, C₅₅ = 6.1, C₆₆ = 54.6.", "A polycrystal, by Hill's mean: bulk modulus 33.0 GPa, shear modulus 19.5 GPa, Young's modulus 49.0 GPa, Poisson's ratio 0.25. The crystal is so anisotropic that the mean is only a rough guide, since Reuss's and Voigt's bounds put the bulk modulus between 17.3 and 48.8 GPa and the shear modulus between 10.0 and 29.1 GPa."]}, "run_times": {"this_calculation": ["The learned potential PET-OMat, finite-difference Hessian to precondition DFT's relaxation, 9 runs (12 atoms): 9 to 11 s each on 4 vCPUs (Intel Xeon), summing to 88 s.", "VASP, r²SCAN relaxation in a fixed cell for the elastic constants, 5 runs (12 atoms, 96 k-points, spin-polarised): from 12 min (2 steps) to 26 min (3 steps) on 16 vCPUs (AMD EPYC), summing to 90 min.", "VASP, r²SCAN relaxation in a fixed cell for the elastic constants, 4 runs (12 atoms, 96 k-points, spin-polarised): from 12 min to 24 min (both of those: 3 steps) on 32 vCPUs (AMD EPYC), summing to 66 min.", "Together these used 59 vCPU-hours."]}}